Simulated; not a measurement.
{"material": "amorphous SiO₂/largely crystalline HfO₂ with an oxide layer of 75% Tl and 25% Lu", "family": "dipole layers between amorphous silica and largely crystalline hafnia", "design": {"dopant": "Tl", "codopant": "Lu", "share": 25}, "added_cations_1e14_per_cm2": {"Lu": 1.81, "Tl": 5.44}, "method": "Learned potentials made this structure. NEP89 quenched the two films, and PET-MAD relaxed them, and then, with every mass set to 25 u, melted the middle of the stack at 5000 K, held it at 3200 K for 4.5 ps, cooled it to 1400 K in 9 ps and then to 100 K, and relaxed it. r²SCAN at 500 eV (PAW, Γ point, dipole correction) then relaxed it for up to 12 steps, towards 0.12 eV/Å. Atoms tagged 0 stayed where the potentials put them, and those tagged 2 moved as one body. The undoped stacks' and crystalline oxides' values were calculated beforehand in the DFT code, with the same PAW files. A threshold shift is the vacuum step of a blank, which is the same stack with a layer of HfO₂, less this stack's.", "check_against_measurements": "This method missed its check: for six elements, differences between mean shifts were 0.32 V off, where 0.25 was allowed and predicting no change gives 0.44. That supports a large change's direction, and not its size. The other quantities are unchecked. No measured shift was compared for Lu. No measured shift was compared for Tl.", "limits": "There is no silicon channel, gate metal or fixed charge, and the layer was put at the interface by hand. The potentials have no explicit long-range electrostatics. PET-MAD's energies favour large dipoles more than r²SCAN's do, so it probably exaggerates differences between layers. The slab's free faces can set its gap. The melt's height is fixed by an assumed volume for each oxide, which the added thickness mostly repeats.", "note": "This is one small glass. Its step scatters from glass to glass by 0.6 to 1.2 V, depending on the layer, so only the mean of many is a prediction. A state's shares are as the DFT code divides it among the atoms, and another division would give other shares.", "zero_of_the_shifts": "The blank only adds HfO₂ to HfO₂, which should shift nothing, yet its vacuum step lies 0.26 ± 0.05 V from that of the stack with no layer, for an unknown cause. So the zero of these shifts is unsure by about that much, and those from the blank were mostly more negative than the measured ones.", "threshold_shift_of_all_cells_V": {"mean": -0.872, "standard_error": 0.071, "cells": 125, "mean_from_the_stack_with_no_layer": -0.607}, "r2SCAN": {"vacuum_step_hafnia_less_silica_eV": 0.861, "slab_gap_eV": 3.125, "highest_filled_state_shares": {"Si": 0.0, "O": 0.94, "Hf": 0.05, "Lu": 0.0, "Tl": 0.01}, "lowest_empty_state_shares": {"Si": 0.02, "O": 0.31, "Hf": 0.01, "Lu": 0.03, "Tl": 0.62}, "threshold_shift_V": -1.257, "largest_force_left_eV_per_angstrom": 0.523, "dopants": {"Lu": {"effective_coordination_number": 4.91, "oxygen_bond_angstrom": 2.189, "share_of_its_oxygens_on_Si": 0.56, "share_of_its_oxygens_on_Hf": 0.56}, "Tl": {"effective_coordination_number": 4.09, "oxygen_bond_angstrom": 2.701, "share_of_its_oxygens_on_Si": 0.73, "share_of_its_oxygens_on_Hf": 0.5}}, "Si_O_Si_bridges": 42, "oxygens_on_one_Si": 12, "O_O_bonds": 0}, "structure_from_the_learned_potentials": {"cell_angstrom": [10.5, 10.5, 30.0], "elements": "Si O O Si Si Si Si O O Si Si O Si O O O O O O Si O O Si O O O O Si O Si O Si O O O O O O Si O O O Si O Si O Si Si O Si O Si Si O O Si O O O O O O O Si O Si O O O O O O O O O O Hf O O O O O O Hf Hf O Hf Hf Hf Hf O Hf O O Hf Hf Hf O O O O O O Hf Hf O O O O O O O Hf O O Hf O O O O O Hf O Hf O O O O O O O Hf O Hf O Hf Hf O O O Hf O Hf Hf O Lu O O O Tl Tl Tl O Tl Tl Lu O Tl", "tags": "11100111110010101000110110011010100010101011100001110010100110110111010111121121121111111211121121112122112111212211122121112212122112112111221111111111111111", "positions_angstrom": [[8.61, 1.92, 16.34], [3.94, 3.78, 10.735], [2.294, 9.033, 10.568], [3.596, 3.694, 6.604], [5.059, 10.08, 8.424], [7.587, 4.802, 11.95], [1.681, 6.517, 14.35], [3.915, 0.654, 14.418], [2.352, 2.625, 12.876], [2.635, 1.143, 13.574], [6.963, 6.134, 8.191], [6.933, 4.547, 8.482], [9.486, 9.619, 10.927], [4.485, 0.013, 5.214], [5.965, 5.095, 11.816], [4.47, 0.942, 7.728], [5.676, 3.489, 16.583], [0.477, 1.61, 7.871], [4.698, 9.013, 7.276], [1.615, 8.083, 7.063], [3.089, 6.551, 15.112], [10.138, 5.679, 9.342], [4.222, 6.594, 6.557], [0.988, 4.369, 11.535], [7.855, 3.629, 10.795], [10.227, 4.294, 7.213], [6.672, 10.283, 8.59], [1.457, 7.871, 11.406], [3.48, 4.96, 12.797], [5.058, 1.201, 6.211], [8.085, 4.379, 13.396], [3.952, 9.093, 5.812], [10.135, 0.026, 9.732], [4.401, 7.62, 5.276], [2.312, 8.982, 5.854], [0.42, 6.954, 6.99], [1.816, 7.397, 12.94], [8.428, 6.353, 7.489], [4.136, 2.772, 9.488], [5.656, 6.439, 7.299], [0.019, 8.536, 11.576], [4.059, 3.789, 8.152], [3.11, 10.48, 10.64], [3.133, 1.47, 9.875], [7.144, 3.219, 9.381], [4.502, 2.638, 5.76], [7.608, 0.792, 7.692], [0.862, 3.185, 7.688], [8.03, 2.126, 8.563], [7.489, 7.51, 10.874], [2.834, 0.263, 12.192], [0.953, 5.075, 10.089], [9.959, 5.845, 7.73], [2.048, 3.235, 6.588], [8.44, 8.617, 10.201], [10.395, 0.1, 8.125], [6.716, 6.983, 9.522], [1.39, 3.783, 9.115], [3.802, 5.15, 5.956], [4.49, 9.867, 9.921], [8.826, 10.487, 12.077], [8.996, 0.065, 7.262], [1.369, 1.09, 14.581], [4.718, 4.103, 12.141], [0.916, 9.347, 7.864], [2.023, 4.187, 12.789], [5.736, 2.418, 9.637], [6.425, 8.101, 11.906], [6.688, 1.162, 6.376], [1.657, 6.543, 10.435], [2.917, 7.122, 7.472], [8.27, 6.215, 11.496], [1.747, 6.64, 18.39], [4.773, 8.189, 19.016], [9.32, 10.054, 20.025], [6.787, 0.304, 24.786], [8.32, 4.529, 18.925], [3.294, 3.321, 15.364], [8.717, 6.08, 23.146], [9.869, 5.492, 19.68], [3.8, 10.407, 20.722], [9.981, 4.04, 22.405], [1.305, 1.445, 17.547], [1.398, 2.654, 16.089], [2.678, 0.992, 18.952], [4.175, 5.521, 17.667], [5.33, 2.776, 18.552], [5.52, 6.478, 20.004], [0.214, 2.433, 21.336], [5.315, 5.88, 23.656], [9.122, 7.612, 21.008], [5.645, 2.307, 21.851], [6.367, 4.253, 19.551], [3.628, 9.472, 23.614], [2.647, 8.055, 19.554], [10.38, 6.01, 21.745], [7.654, 7.658, 22.44], [6.564, 1.536, 19.835], [1.539, 3.714, 20.153], [2.474, 9.607, 18.319], [6.699, 4.882, 24.63], [3.342, 2.916, 18.102], [0.419, 7.581, 22.91], [5.547, 9.923, 23.596], [0.062, 6.306, 17.25], [6.639, 8.38, 20.742], [7.461, 2.747, 22.696], [6.252, 6.118, 21.854], [9.004, 0.564, 17.086], [3.702, 7.646, 21.322], [2.039, 2.544, 22.531], [1.177, 4.47, 17.055], [2.791, 0.615, 22.359], [6.113, 7.951, 23.766], [1.446, 0.949, 20.571], [4.282, 5.067, 15.813], [3.769, 5.347, 20.131], [6.433, 0.336, 21.979], [4.673, 4.167, 22.633], [6.022, 5.683, 15.058], [3.561, 6.612, 24.158], [2.951, 4.123, 21.65], [4.724, 0.743, 18.299], [8.368, 8.25, 19.2], [8.596, 9.338, 23.057], [9.94, 0.872, 22.501], [4.203, 2.609, 20.479], [8.952, 2.468, 24.736], [9.59, 7.955, 17.691], [1.888, 5.706, 22.124], [4.508, 1.358, 23.183], [8.4, 0.991, 19.023], [7.442, 1.968, 15.207], [8.229, 0.996, 23.617], [7.952, 2.753, 17.652], [10.28, 9.347, 21.794], [8.354, 4.123, 23.831], [9.24, 2.662, 19.909], [1.03, 8.252, 20.535], [7.326, 6.485, 18.983], [2.511, 7.739, 22.914], [1.506, 9.67, 22.662], [5.611, 9.979, 19.88], [2.512, 4.705, 18.63], [7.188, 9.776, 18.557], [7.587, 4.354, 15.465], [8.826, 5.203, 17.037], [0.516, 6.975, 15.389], [5.27, 2.948, 13.071], [4.157, 9.028, 16.573], [6.43, 0.175, 12.135], [10.151, 9.547, 15.313], [1.253, 4.942, 14.001], [9.73, 2.18, 12.815], [4.368, 6.966, 10.534], [5.238, 2.108, 14.962], [9.844, 2.753, 15.701], [6.755, 7.885, 14.389]]}, "structure_after_r2SCAN": {"cell_angstrom": [10.5, 10.5, 30.0], "elements": "Si O O Si Si Si Si O O Si Si O Si O O O O O O Si O O Si O O O O Si O Si O Si O O O O O O Si O O O Si O Si O Si Si O Si O Si Si O O Si O O O O O O O Si O Si O O O O O O O O O O Hf O O O O O O Hf Hf O Hf Hf Hf Hf O Hf O O Hf Hf Hf O O O O O O Hf Hf O O O O O O O Hf O O Hf O O O O O Hf O Hf O O O O O O O Hf O Hf O Hf Hf O O O Hf O Hf Hf O Lu O O O Tl Tl Tl O Tl Tl Lu O Tl", "tags": "11100111110010101000110110011010100010101011100001110010100110110111010111121121121111111211121121112122112111212211122121112212122112112111221111111111111111", "positions_angstrom": [[8.778, 2.35, 16.208], [4.054, 3.895, 10.693], [2.266, 9.191, 10.532], [3.596, 3.694, 6.604], [5.059, 10.08, 8.424], [7.704, 4.907, 11.816], [1.701, 6.679, 14.236], [3.955, 0.954, 14.429], [2.644, 2.84, 12.658], [2.759, 1.41, 13.471], [6.963, 6.134, 8.191], [6.933, 4.547, 8.482], [9.543, 9.582, 10.818], [4.485, 0.013, 5.214], [6.093, 5.268, 11.722], [4.47, 0.942, 7.728], [5.91, 4.013, 16.326], [0.477, 1.61, 7.871], [4.698, 9.013, 7.276], [1.615, 8.083, 7.063], [3.172, 6.882, 14.836], [10.258, 5.758, 9.319], [4.222, 6.594, 6.557], [1.133, 4.595, 11.504], [7.878, 3.62, 10.768], [10.227, 4.294, 7.213], [6.672, 10.283, 8.59], [1.524, 7.877, 11.19], [3.666, 5.17, 12.725], [5.058, 1.201, 6.211], [8.255, 4.557, 13.256], [3.952, 9.093, 5.812], [10.182, 0.1, 9.725], [4.401, 7.62, 5.276], [2.312, 8.982, 5.854], [0.42, 6.954, 6.99], [1.74, 7.383, 12.742], [8.428, 6.353, 7.489], [4.17, 2.824, 9.494], [5.656, 6.439, 7.299], [0.016, 8.369, 11.268], [4.059, 3.789, 8.152], [3.154, 10.569, 10.632], [3.156, 1.551, 9.873], [7.149, 3.223, 9.365], [4.502, 2.638, 5.76], [7.608, 0.792, 7.692], [0.862, 3.185, 7.688], [8.03, 2.126, 8.563], [7.615, 7.553, 10.711], [2.934, 0.364, 12.2], [1.117, 5.177, 9.996], [9.959, 5.845, 7.73], [2.048, 3.235, 6.588], [8.466, 8.705, 9.968], [10.395, 0.1, 8.125], [6.65, 7.019, 9.514], [1.39, 3.783, 9.115], [3.802, 5.15, 5.956], [4.522, 9.926, 9.943], [8.997, 10.408, 12.062], [8.996, 0.065, 7.262], [1.428, 1.618, 14.372], [4.869, 4.257, 12.053], [0.916, 9.347, 7.864], [2.213, 4.382, 12.696], [5.755, 2.411, 9.629], [6.957, 8.228, 12.011], [6.688, 1.162, 6.376], [1.945, 6.608, 10.214], [2.917, 7.122, 7.472], [8.429, 6.227, 11.219], [2.045, 7.182, 18.188], [5.166, 8.76, 18.831], [9.703, 10.628, 19.865], [7.208, 0.927, 24.599], [8.596, 5.056, 18.774], [3.495, 3.734, 15.225], [9.138, 6.704, 22.958], [10.201, 6.092, 19.331], [4.171, 11.011, 20.516], [10.402, 4.663, 22.217], [1.7, 1.96, 17.232], [1.54, 3.249, 15.823], [3.045, 1.506, 18.702], [4.398, 6.111, 17.281], [5.709, 3.311, 18.379], [5.89, 7.087, 19.915], [0.639, 3.07, 21.137], [5.736, 6.504, 23.468], [9.548, 8.201, 20.82], [6.057, 2.949, 21.685], [6.666, 4.837, 19.401], [4.048, 10.095, 23.426], [3.043, 8.53, 19.346], [10.806, 6.64, 21.589], [8.074, 8.282, 22.252], [6.906, 2.128, 19.712], [1.89, 4.378, 19.986], [2.879, 10.095, 18.112], [7.12, 5.505, 24.442], [3.73, 3.466, 17.993], [0.84, 8.204, 22.722], [5.968, 10.546, 23.408], [0.258, 6.716, 17.263], [7.02, 9.0, 20.598], [7.882, 3.37, 22.509], [6.708, 6.71, 21.688], [9.393, 1.133, 17.033], [4.172, 8.223, 21.151], [2.46, 3.167, 22.343], [1.407, 4.931, 16.955], [3.212, 1.238, 22.171], [6.534, 8.574, 23.578], [1.836, 1.585, 20.331], [4.572, 5.528, 15.489], [4.113, 6.005, 19.855], [6.853, 0.959, 21.791], [5.094, 4.79, 22.445], [6.308, 6.216, 14.798], [3.981, 7.235, 23.97], [3.371, 4.738, 21.434], [5.116, 1.31, 18.072], [8.715, 8.831, 19.048], [9.016, 9.961, 22.87], [10.36, 1.495, 22.314], [4.588, 3.232, 20.334], [9.373, 3.091, 24.548], [9.93, 8.499, 17.546], [2.309, 6.33, 21.936], [4.928, 1.981, 22.995], [8.751, 1.567, 18.919], [7.581, 2.194, 15.141], [8.65, 1.619, 23.429], [8.061, 3.212, 17.505], [10.698, 9.976, 21.62], [8.774, 4.746, 23.643], [9.595, 3.276, 19.712], [1.491, 8.826, 20.395], [7.661, 7.086, 18.865], [2.931, 8.362, 22.726], [1.927, 10.294, 22.474], [5.989, 10.577, 19.749], [2.867, 5.265, 18.376], [7.547, 10.367, 18.415], [7.779, 4.746, 15.324], [8.988, 5.669, 16.909], [0.53, 7.132, 15.23], [5.446, 3.151, 13.04], [4.78, 9.306, 16.456], [6.672, 0.362, 11.996], [11.442, 10.092, 16.043], [1.43, 5.016, 13.984], [9.82, 2.268, 12.724], [4.623, 7.817, 12.577], [5.333, 2.39, 14.981], [9.915, 3.295, 15.544], [8.082, 8.113, 14.304]]}, "run_times": ["melt and quench of 2 cells with the learned potential PET-MAD, 64 runs (158 atoms): 1,978 to 5,809 s each on 4 vCPUs (AMD EPYC, Intel Xeon).", "r²SCAN relaxation, 126 runs (158 atoms): 113 to 1,008 s each on 16 vCPUs (AMD EPYC, Intel Xeon).", "HSE06 single point, 3 runs (158 atoms): 393 to 486 s each on 16 vCPUs (AMD EPYC)."]}